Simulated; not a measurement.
{"formula": "Sr2Mg3", "space_group": "Fdd2", "property": "Bader charges", "method": {"name": "r²SCAN, with Bader's analysis of the density", "program": "our DFT code", "known_error": "In our tests on over 100 crystals, our DFT code's and VASP's mean charges of an element differed by 0.01 e in the median, and by about 0.3 e at most, in perchlorates, where our DFT code's match a calculation with all the electrons."}, "notes": ["Sites are numbered by element in the order of the structure's list, and are given only where an element's atoms differ by 0.05 e or more.", "A Bader charge is not an oxidation state: in a salt it's usually smaller, and in an alloy it also counts how the atoms share the space.", "Our own script averages the atoms' charges, and gives any maximum of the density on a bond between two like atoms of a non-metal or metalloid to those atoms.", "Electrons between the atoms, as in an electride, count as an atom's unless the density has a maximum there."], "values": {"mean_charges_e": {"Sr": 1.2, "Mg": -0.8}, "charges_of_unlike_sites_e": {"Mg1": -0.33, "Mg2": -1.03}, "mean_basin_volumes_Å3": {"Sr": 26.4, "Mg": 41.5}}, "structure": {"cell": {"a": 11.391, "b": 18.467, "c": 6.738}, "sites": [["Sr", "16b", 0.0804, 0.2013, 0], ["Mg", "8a", 0, 0, 0.2213], ["Mg", "16b", 0.0793, 0.1233, 0.4986]], "relaxed_in": "r²SCAN", "starting_structure": "a calculated one from the Alexandria database"}, "ground_state": {"method": "r²SCAN", "program": "our DFT code", "energy_above_hull_meV_per_atom": 69, "magnetic_order": "none"}, "run_times": {"this_property": ["Our DFT code, r²SCAN single point with Bader charges (10 atoms, 288 k-points): 47 s on 4 vCPUs (AMD EPYC)."]}}